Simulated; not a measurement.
{"formula": "Sm2Be2GeO7", "space_group": "P-42_1m", "property": "effective masses", "method": {"name": "r²SCAN without spin–orbit coupling or phonons, as the bare bands' conductivity masses, averaged over each edge's carriers at 300 K", "program": "Our DFT code and BoltzTraP2 26.3.1"}, "notes": ["A carrier's mass is the harmonic mean over directions.", "The distance to the next band is the least at one k-point, among the states within 0.1 eV of the edge.", "Real 4f levels, which are left out, can lie within the gap, and then take the place of a band edge.", "Coordinates of k are in the reciprocal axes of the conventional cell.", "The remaining notes are on the crystal's structure and ground state.", "Sm is calculated as trivalent, with its 4f electrons held in the core, so their moment and levels are left out. Its PAW file is pslibrary's, regenerated with an added f projector that was set by agreement with VASP.", "Sm's empty 4f level may really lie below the conduction band, and narrow the gap.", "The gap in r²SCAN is usually too narrow, unless a real 4f level lies inside it."], "caution": "Some of these results are doubtful; see the notes after them.", "structure": {"cell": {"a": 7.504, "c": 4.849}, "sites": [["Sm", "4e", 0.1589, 0.6589, 0.4955], ["Be", "4e", 0.3659, 0.8659, 0.0434], ["Ge", "2a", 0, 0, 0], ["O", "2c", 0, 0.5, 0.8239], ["O", "4e", 0.358, 0.858, 0.7183], ["O", "8f", 0.0789, 0.1724, 0.7911]], "relaxed_in": "r²SCAN", "starting_structure": "a measured one from the Crystallography Open Database"}, "values": {"electron_mass_mₑ": 0.53, "electron_masses_by_direction_mₑ": {"in the ab plane": 0.49, "along c": 0.65}, "electron_density_of_states_mass_mₑ": 0.52, "effective_density_of_conduction_states_at_300_K_per_cm3": 9.5e+18, "conduction_bottom_at": "Γ", "distance_to_the_next_conduction_band_eV": 0.65, "hole_mass_mₑ": 15, "hole_masses_by_direction_mₑ": {"in the ab plane": 25, "along c": 8.0}, "hole_density_of_states_mass_mₑ": 19, "effective_density_of_valence_states_at_300_K_per_cm3": 2.1e+21, "valence_top_at": "near k = (0.29, 0.26, 0.5)", "distance_to_the_next_valence_band_eV": 0.0}, "ground_state": {"method": "r²SCAN", "program": "our DFT code", "energy_above_hull_meV_per_atom": 0, "magnetic_order_without_4f_moments": "none"}, "notes_on_the_results": {"on_the_method": {"known_error": "We have no test on bands as narrow as its holes', whose masses depend strongly on the functional, and whose real carriers often hop as small polarons."}}, "run_times": {"this_property": ["Our DFT code, r²SCAN single point with band energies, 5 runs (24 atoms, 45 k-points): from 12 s (bands at 30 k-points) to 32 s (bands at 320 k-points) on 16 vCPUs (AMD EPYC), summing to 1.7 min.", "Our DFT code, r²SCAN single point with band energies, 2 runs (24 atoms, 45 k-points): 15 s (bands at 1 k-point) and 16 s (bands at 16 k-points) on 4 vCPUs (AMD EPYC).", "BoltzTraP2, band interpolation and Boltzmann transport (24 atoms, 9 bands, 266 irreducible k-points): 8 s on 4 vCPUs (Intel Xeon).", "Together these used 30 vCPU-minutes."]}}